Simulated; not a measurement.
{"material": "amorphous Nb₅₅Ti₃₀Ta₁₅ oxide", "family": "optical oxide films and glasses", "design": {"base": "Nb", "second": "Ti", "second_percent": 30, "third": "Ta", "third_percent": 15, "fourth": null, "fourth_percent": 0}, "nominal_atomic_percent": {"Nb": 16.42, "O": 70.15, "Ta": 4.48, "Ti": 8.96}, "method": "One cell of this glass, which learned potentials quenched from the melt and DFT then relaxed. One cell's values scatter about the glass's. Springs kept the hot anions from pairing. So fast a quench leaves more disorder than a real glass has, and the composition may really crystallise or unmix. VASP then calculated the cells in r²SCAN+rVV10 at one k-point, without spin. A cell counts as relaxed if no force is over 0.15 eV/Å. A learned potential proposes how the ions follow a strain or a field, and directions in which it slides are pinned. That can leave one cell's modulus a fifth too high. The moduli are Voigt's averages, an upper bound. Neighbours are counted within 1.32 times the cation's usual distance to its three nearest anions, and their means are over the cations. The mean bond length averages each kind of bond's median. The formation energy is from the elements' crystals and molecules, whose runs had their own cutoff and k-meshes, with no correction. The electrons' responses are plain r²SCAN's. The spectrum is of independent electrons on a finer mesh, with the empty bands raised by HSE06's shift. Tauc's line is fitted where α is 30,000 to 200,000 per cm, and no gap is given where it ends well below the cells' lowest transitions. The index is at 633 nm, from ε∞ in a finite field, with that spectrum's dispersion.", "check_against_measurements": {"summary": "Against measurements on dense films and bulk glasses of oxides and oxynitrides, this method's mean error, and its root-mean-square error in a change, were: density 1% low and 5% (45 cases); Young's modulus 18% low and 21% (29 cases); index 1% high and 3% (34 cases); dielectric constant κ 3% low and 37% (76 cases); Tauc gap 13% low and 23% (31 cases, and 1 with no value). Over amorphous materials of all sorts, they were 1% high and 2% for 50 bond lengths, and 1% high and 13% for 53 coordination numbers. No formation energy or thermal conductivity was compared.", "properties": {"density": {"bar": "met", "least_change_taken_as_resolved": "12%"}, "Young's modulus": {"bar": "missed, with an error in a change of 21% (23% among films), against a bar of 11% and 64% for predicting no change", "least_change_taken_as_resolved": "26%"}, "refractive index": {"bar": "missed, with an error in a change of 4.1% among films, against a bar of 3.5% and 19% for predicting no change", "least_change_taken_as_resolved": "7%"}, "dielectric constant κ": {"bar": "missed, with an error in a change of 37% (45% among films), against a bar of 15% and 90% for predicting no change", "least_change_taken_as_resolved": "57%"}, "Tauc gap": {"bar": "missed, with an error in a change of 23%, against a bar of 9% and 39% for predicting no change", "least_change_taken_as_resolved": "26%"}, "mean bond length": {"bar": "missed, with an error in a change of 2.7% among films, against a bar of 2% and 22% for predicting no change", "least_change_taken_as_resolved": "4%"}, "mean coordination number": {"bar": "missed, with an error in a change of 13% (15% among films), against a bar of 10% and 69% for predicting no change", "least_change_taken_as_resolved": "17%"}}}, "atoms_in_the_cell": {"Nb": 17, "O": 73, "Ta": 5, "Ti": 9}, "density_g_per_cm3": 4.624, "youngs_modulus_gpa": 80.033, "mean_coordination": 5.516, "mean_bond_length_angstrom": 1.938, "formation_energy_ev_per_atom": -2.976, "static_dielectric_constant": 28.36, "refractive_index": 2.212, "tauc_gap_ev": 4.092, "bulk_modulus_gpa": 49.906, "shear_modulus_gpa": 32.462, "electronic_dielectric_constant": 4.625, "hse06_gap_between_levels_at_gamma_ev": 4.056, "failures": [], "structure_from_the_learned_potential": {"cubic_cell_side_angstrom": 11.402, "positions_angstrom": {"Nb": [[8.928, 9.17, 0.365], [7.892, 0.821, 10.326], [5.738, 5.004, 9.248], [2.653, 2.848, 8.772], [6.534, 4.769, 4.391], [5.974, 7.973, 11.311], [7.456, 9.551, 8.3], [2.965, 0.523, 1.966], [2.492, 9.466, 4.762], [10.716, 2.249, 8.605], [0.653, 2.615, 0.483], [4.273, 6.866, 6.297], [6.621, 2.071, 6.918], [1.991, 5.858, 1.423], [10.846, 8.941, 6.918], [4.355, 11.153, 10.238], [8.82, 2.609, 2.356]], "O": [[3.894, 8.485, 7.135], [1.133, 3.933, 4.763], [6.362, 3.305, 8.203], [7.387, 3.737, 3.125], [2.54, 10.823, 6.223], [9.403, 8.952, 2.116], [5.569, 4.019, 10.851], [7.894, 8.491, 4.335], [11.202, 5.746, 5.963], [9.238, 9.686, 8.03], [5.183, 0.844, 6.883], [10.453, 8.505, 10.861], [7.498, 8.989, 10.142], [0.755, 6.136, 2.979], [3.444, 4.837, 0.928], [2.648, 5.812, 6.494], [2.311, 10.364, 3.17], [9.942, 10.488, 5.655], [6.964, 9.709, 1.18], [3.912, 2.117, 1.226], [10.255, 5.794, 10.268], [6.742, 6.389, 3.161], [7.889, 7.436, 0.786], [3.941, 1.757, 9.883], [3.127, 11.039, 0.142], [8.908, 1.451, 3.894], [5.891, 7.648, 5.474], [0.047, 7.737, 8.302], [4.764, 9.286, 11.021], [7.933, 2.614, 10.365], [0.413, 10.396, 7.809], [7.37, 7.769, 7.669], [8.429, 1.639, 6.541], [9.681, 0.961, 9.271], [7.598, 5.241, 9.685], [1.293, 6.648, 11.262], [1.132, 1.435, 9.158], [2.713, 1.992, 7.176], [1.002, 3.874, 8.057], [5.399, 10.098, 8.736], [9.011, 11.005, 11.348], [8.947, 4.034, 0.9], [2.264, 1.758, 3.223], [7.304, 0.316, 8.642], [0.83, 8.871, 5.525], [4.739, 11.367, 2.257], [5.372, 8.757, 3.126], [5.288, 5.786, 7.396], [5.483, 6.781, 9.924], [3.046, 7.11, 2.188], [2.061, 3.33, 10.763], [6.046, 0.347, 11.073], [3.823, 4.297, 9.012], [3.343, 7.793, 4.571], [10.659, 2.136, 1.923], [4.744, 5.521, 4.375], [9.456, 6.425, 3.401], [6.16, 3.163, 5.469], [7.706, 1.381, 1.451], [10.217, 3.779, 3.711], [3.163, 11.022, 8.579], [6.94, 11.064, 3.606], [4.462, 10.13, 5.102], [10.74, 3.003, 10.595], [9.556, 3.688, 8.542], [1.102, 3.902, 1.808], [0.049, 1.227, 4.413], [1.302, 0.964, 0.865], [7.767, 5.495, 5.612], [5.265, 6.956, 1.245], [6.549, 10.037, 6.489], [9.554, 7.77, 6.171], [11.192, 1.448, 6.898]], "Ta": [[9.052, 4.297, 10.417], [4.428, 10.482, 7.103], [6.295, 9.622, 4.562], [10.888, 5.449, 4.115], [9.875, 0.869, 5.446]], "Ti": [[7.797, 7.306, 5.966], [4.774, 7.073, 3.054], [8.225, 7.503, 2.693], [0.67, 2.603, 3.5], [3.954, 3.314, 11.361], [1.241, 4.734, 6.441], [6.492, 11.312, 1.777], [11.341, 7.169, 10.065], [1.535, 0.331, 7.618]]}}, "structure_relaxed_by_dft": {"cubic_cell_side_angstrom": 11.361, "positions_angstrom": {"Nb": [[8.912, 9.156, 0.379], [7.859, 0.853, 10.286], [5.726, 5.003, 9.196], [2.662, 2.849, 8.775], [6.478, 4.677, 4.437], [5.971, 7.934, 11.275], [7.405, 9.497, 8.266], [2.941, 0.493, 1.945], [2.475, 9.418, 4.723], [10.657, 2.281, 8.536], [0.635, 2.596, 0.456], [4.249, 6.809, 6.255], [6.63, 1.994, 6.982], [1.989, 5.854, 1.426], [10.809, 8.913, 6.887], [4.339, 11.088, 10.206], [8.777, 2.63, 2.332]], "O": [[3.882, 8.434, 7.103], [1.122, 3.926, 4.738], [6.352, 3.274, 8.216], [7.324, 3.71, 3.112], [2.514, 10.782, 6.188], [9.367, 8.929, 2.128], [5.545, 4.039, 10.822], [7.876, 8.468, 4.336], [11.159, 5.699, 5.978], [9.185, 9.646, 7.977], [5.141, 0.833, 6.872], [10.444, 8.499, 10.839], [7.486, 8.956, 10.106], [0.759, 6.131, 2.97], [3.456, 4.779, 1.073], [2.635, 5.766, 6.497], [2.259, 10.303, 3.128], [9.922, 10.44, 5.617], [6.929, 9.664, 1.162], [3.939, 2.059, 1.213], [10.251, 5.81, 10.226], [6.727, 6.338, 3.187], [7.872, 7.405, 0.782], [3.92, 1.759, 9.852], [3.082, 10.955, 0.135], [8.868, 1.452, 3.865], [5.872, 7.612, 5.435], [0.089, 7.732, 8.265], [4.757, 9.26, 10.994], [7.918, 2.639, 10.346], [0.394, 10.385, 7.771], [7.324, 7.727, 7.634], [8.455, 1.659, 6.533], [9.625, 0.984, 9.216], [7.578, 5.274, 9.652], [1.354, 6.626, 11.189], [1.106, 1.45, 9.131], [2.677, 2.021, 7.151], [0.963, 3.874, 8.071], [5.368, 10.059, 8.715], [8.968, 10.989, 11.31], [8.934, 4.061, 0.911], [2.286, 1.768, 3.19], [7.238, 0.379, 8.585], [0.829, 8.815, 5.5], [4.706, 11.272, 2.243], [5.382, 8.702, 3.089], [5.307, 5.735, 7.339], [5.457, 6.787, 9.864], [3.042, 7.117, 2.164], [2.068, 3.359, 10.747], [6.011, 0.359, 11.025], [3.803, 4.324, 8.977], [3.336, 7.745, 4.55], [10.623, 2.118, 1.892], [4.704, 5.482, 4.389], [9.422, 6.424, 3.432], [6.165, 3.099, 5.506], [7.673, 1.398, 1.41], [10.169, 3.77, 3.667], [3.133, 10.98, 8.548], [6.916, 11.037, 3.581], [4.429, 10.089, 5.057], [10.693, 3.025, 10.526], [9.495, 3.721, 8.49], [1.066, 3.892, 1.786], [0.065, 1.219, 4.362], [1.287, 0.94, 0.843], [7.746, 5.42, 5.608], [5.268, 6.883, 1.233], [6.504, 9.996, 6.464], [9.522, 7.717, 6.16], [11.181, 1.468, 6.844]], "Ta": [[9.033, 4.332, 10.378], [4.384, 10.427, 7.061], [6.272, 9.581, 4.538], [10.856, 5.429, 4.116], [9.854, 0.869, 5.399]], "Ti": [[7.771, 7.236, 5.933], [4.775, 7.02, 3.04], [8.171, 7.461, 2.695], [0.683, 2.607, 3.456], [3.948, 3.33, 0.013], [1.227, 4.68, 6.445], [6.465, 11.275, 1.761], [11.352, 7.18, 10.032], [1.522, 0.356, 7.592]]}}, "run_times": ["melt and quench on the learned potential PET-MAD-S 1.6 (with VASP's single points, to correct its pressure), 6 runs (97 to 104 atoms): 7,455 to 9,335 s each on 4 vCPUs (AMD EPYC).", "r²SCAN+rVV10 relaxation in VASP, 6 runs (97 to 104 atoms): 465 to 3,120 s each on 16 vCPUs (AMD EPYC, Intel Xeon).", "r²SCAN response to a field in VASP, 4 runs (97 to 104 atoms): 2,469 to 3,696 s each on 16 vCPUs (AMD EPYC, Intel Xeon).", "r²SCAN+rVV10 force constants in VASP, 4 runs (97 to 104 atoms): 577 to 2,102 s each on 16 vCPUs (AMD EPYC, Intel Xeon).", "r²SCAN+rVV10 elastic constants in VASP, 6 runs (97 to 104 atoms): 1,095 to 2,555 s each on 16 vCPUs (AMD EPYC, Intel Xeon).", "HSE06 levels in VASP, 4 runs (97 to 104 atoms): 184 to 455 s each on 16 vCPUs (AMD EPYC, Intel Xeon).", "r²SCAN optical spectrum in VASP, 4 runs (97 to 104 atoms): 727 to 1,179 s each on 16 vCPUs (AMD EPYC, Intel Xeon)."]}